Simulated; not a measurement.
{"formula": "Zr6CoGa2", "space_group": "P-62m", "property": "dilute substitutional solute", "of": {"solute": "Si"}, "method": {"name": "r²SCAN supercell, relaxed in a fixed cell and corrected for its strain", "program": "dft", "known_error": "In pure non-magnetic metals, plain r²SCAN missed 22 measured heats of solution by 0.13 eV on average and up to 0.5, 32 changes of volume by 0.6 Å³ and up to 3.8, with transition metals' the worst, and 18 bindings with a vacancy by 0.07 eV and up to 0.2, and all three heats at saturation were 0.3 to 0.7 eV too high; no compound was checked; no magnet was checked in this functional."}, "notes": ["One atom of Si took the place of one of Ga or Co or Zr in a ferromagnetic supercell of 54 atoms that repeats every 10.3 Å, and the atoms were relaxed in the fixed cell. Each of four unlike sites was calculated.", "An element's sites are numbered in the order in which the structure lists them.", "The remaining notes are on the crystal's structure and ground state.", "r²SCAN puts the magnetic metals Cr, Fe and Co too low in energy beside many of their compounds, so one that has been made can seem unstable, most of all where that element is among its competing phases."], "caution": "The crystal's structure or ground state is in some doubt; see the notes after the results.", "structure": {"cell": {"a": 7.83, "c": 3.362}, "sites": [["Zr", "3f", 0.4049, 0, 0], ["Zr", "3g", 0.7523, 0, 0.5], ["Co", "1a", 0, 0, 0], ["Ga", "2d", "1/3", "2/3", 0.5]], "relaxed_in": "r²SCAN", "starting_structure": "a calculated one from the Materials Project"}, "values": {"replaces": "Ga", "heat_of_solution_from_its_element_eV": -2.19, "chemical_potential_of_the_replaced_atom_for_that_heat_from_its_element_eV": -1.59, "heat_of_solution_at_saturation_eV": 0.3, "change_of_volume_Å3_per_solute_atom": -3.2}, "ground_state": {"method": "r²SCAN", "program": "dft", "energy_above_hull_meV_per_atom": 11, "magnetic_order": "ferromagnetic", "kind_of_order_is_decided_in_this_method": false}, "notes_on_the_results": {"notes": ["Its heat of solution on Ga is −2.19 eV, counted from Si (space group Fd-3m), so dissolving it gives off heat. That is for the growth of the host that favours the solute most, with a chemical potential, counted from the element at 0 K, of −1.59 eV for Ga, in equilibrium with elemental Zr and solid Zr₂Ga from the Materials Project. The heat would be −2.03 eV on Co, −0.28 eV on Zr2 and 0.87 eV on Zr1, in the growth that favours each. At saturation the heat on Ga is 0.30 eV, with chemical potentials, counted from the elements at 0 K, of −2.48 eV for Si and −1.59 eV for Ga, in equilibrium with solid Zr₂Ga from the Materials Project and solid Zr₂Si from the Materials Project. The higher the heat at saturation, the less dissolves.", "With the Si on Ga, relaxing moves the nearest atoms: 9 Zr by 0.05 Å inwards; 2 Ga by 0.12 Å outwards. The Si stays on the site, and as nearest neighbours has 9 Zr at 2.86 to 2.96 Å and 2 Ga at 3.49 Å. By the cell's stress and the host's bulk modulus, each atom of Si would shrink the crystal by 3.2 Å³, or 16% of a mean atom's volume. The Si has next to no moment. It changes the crystal's net moment by −1.47 μB.", "On Co the Si would change the volume by +4.7 Å³, and has 9 Zr at 2.71 to 2.99 Å. On Zr2 it would change the volume by −10.7 Å³, and has 2 Co at 2.41 Å, 8 Zr at 3.11 to 3.19 Å and 2 Ga at 3.24 Å. On Zr1 it would change the volume by −9.9 Å³, and has 1 Co at 2.77 Å, 4 Ga at 2.97 Å and 8 Zr at 2.99 to 3.38 Å.", "No site between the atoms was calculated. Each cell was relaxed again after the Si had been pushed 0.3 Å off its place, so that no symmetry could hold it. That gained no more than 0.02 eV. A lower form may still have been missed. Zero-point motion and the entropy of vibrations are left out.", "The remaining notes are on the crystal's structure and ground state.", "The magnetic order is undecided, since the lowest states are too close to rank with confidence. DFT often gives a metal weak moments that the real one lacks, so this one's may not be real."]}, "run_times": {"this_property": ["Choice of a supercell: 2 s on 16 vCPUs (AMD EPYC).", "r²SCAN single point, 8 runs: from 73 s (54 atoms, 175 k-points) to 34 min (54 atoms, 175 k-points, spin-polarised) on 16 vCPUs, summing to 1.7 h.", "r²SCAN relaxation in a fixed cell, 13 runs (54 atoms, 3×3×3 k-mesh): from 2.2 min (5 steps) to 15 min (spin-polarised, 7 steps) on 16 vCPUs, summing to 78 min.", "Together these used 48 vCPU-hours.", "Its runs, timed or not, include those on the perfect crystal, but not any shared ones behind its elements' energies and its competing phases."]}}